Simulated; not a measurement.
{"formula": "Y4GaBi", "space_group": "C2/c", "property": "Bader charges", "method": {"name": "r²SCAN, with Bader's analysis of the density", "program": "our DFT code", "known_error": "In our tests on over 100 crystals, our DFT code's and VASP's mean charges of an element differed by 0.01 e in the median, and by about 0.3 e at most, in perchlorates, where our DFT code's match a calculation with all the electrons."}, "notes": ["A Bader charge is not an oxidation state: in a salt it's usually smaller, and in an alloy it also counts how the atoms share the space.", "Our own script averages the atoms' charges, and gives any maximum of the density on a bond between two like atoms of a non-metal or metalloid to those atoms.", "Electrons between the atoms, as in an electride, count as an atom's unless the density has a maximum there.", "The values leave out spin–orbit coupling.", "The remaining notes are on the crystal's structure and ground state.", "r²SCAN can give a metal moments that are too large, or that the real one lacks, and can choose the wrong order."], "values": {"mean_charges_e": {"Y": 1.07, "Ga": -2.25, "Bi": -2.04}, "mean_basin_volumes_Å3": {"Y": 23.4, "Ga": 33.6, "Bi": 45.4}}, "structure": {"cell": {"a": 8.889, "b": 13.608, "c": 6.246, "beta": 114}, "sites": [["Y", "8f", 0.1062, 0.1801, 0.065], ["Y", "8f", 0.2101, 0.4182, 0.339], ["Ga", "4e", 0, 0.9998, 0.25], ["Bi", "4e", 0, 0.6184, 0.25]], "relaxed_in": "r²SCAN", "starting_structure": "a calculated one from the Alexandria database"}, "ground_state": {"method": "r²SCAN", "program": "our DFT code", "energy_above_hull_meV_per_atom": 85, "magnetic_order": "ferromagnetic"}, "run_times": {"this_property": ["Our DFT code, r²SCAN single point with Bader charges (12 atoms, 288 k-points, spin-polarised): 93 s on 16 vCPUs (AMD EPYC)."]}}